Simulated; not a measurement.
{"formula": "Cs3CdI5", "space_group": "Pnma", "property": "orbital make-up of the electronic states", "method": {"name": "r²SCAN+rVV10, with Löwdin's projections of the states", "program": "our DFT code", "known_error": "In our tests on 61 crystals, our DFT code and VASP agreed within 0.05 eV on a centre and 1 point on a share nine times in ten, but another choice of orbitals often changes a share by 10 to 60% of itself, and typically moves a centre by 0.1 eV, or by 0.3 for an early metal's d and 0.7 for a metal's p."}, "notes": ["Our DFT code projects the states on free atoms' orbitals, made orthogonal by Löwdin's method, and our own script averages over energy, so counts and shares are approximate.", "A shell's centre is the mean energy of the middle 80% of its filled states, over all its element's atoms, and its marks are the means around their 10% and 90% points. Its count includes its share of the bonds, so a formally empty shell has one too.", "In our tests against measurement (in arXiv:1505.05245 and arXiv:2007.11150), r²SCAN put the d states of Zn and Cd 1.6 to 3.2 eV too high.", "Energies are from the valence-band top, and states are counted down to −17 eV. A shell may have gaps between its marks, so its centre is a mean and needn't be a level. Weight in a distant band can pull a mark far out, and the centre too.", "The shares of the highest filled and the lowest empty state are means over any states that are degenerate with them. Those within 0.3 eV can differ, since a flatter band nearby can outweigh that state.", "The empty d shell of Cs isn't projected on, so the other atoms' shares take in part of that weight.", "These states are calculated without spin–orbit coupling, which would split Cs 5p and I 5p.", "The remaining notes are on the crystal's structure and ground state.", "The gap of a halide in r²SCAN+rVV10 is typically 25 to 35% too narrow, by our tests.", "With spin–orbit coupling a gap in r²SCAN+rVV10 is usually too narrow, so it needn't be nearer the real one than the gap without."], "caution": "Some of these results are doubtful; see the notes after them.", "values": {"filled_shells": {"Cs 5p": {"electrons_per_atom": 6.0, "centre_eV": -7.34, "lower_mark_eV": -7.4, "upper_mark_eV": -7.2}, "Cd 4d": {"electrons_per_atom": 10.0, "centre_eV": -7.8, "lower_mark_eV": -7.9, "upper_mark_eV": -7.7}, "I 5p": {"electrons_per_atom": 5.7, "centre_eV": -1.06, "lower_mark_eV": -2.3, "upper_mark_eV": -0.3}}, "shares_within_0.3_eV_of_the_valence_band_top_percent": {"I 5p": 97, "the rest": 3}, "shares_within_0.3_eV_of_the_conduction_band_bottom_percent": {"I 5p": 25, "the rest": 74}, "shares_of_the_highest_filled_state_percent": {"I 5p": 98, "the rest": 2}, "shares_of_the_lowest_empty_state_percent": {"I 5p": 20, "the rest": 80}}, "structure": {"cell": {"a": 9.924, "b": 11.838, "c": 14.641}, "sites": [["Cs", "4c", 0.0735, 0.25, 0.0513], ["Cs", "8d", 0.074, 0.0135, 0.3283], ["Cd", "4c", 0.1897, 0.25, 0.6068], ["I", "4c", 0.1294, 0.25, 0.7925], ["I", "4c", 0.3156, 0.25, 0.2647], ["I", "4c", 0.4524, 0.25, 0.9963], ["I", "8d", 0.1885, 0.5473, 0.0609]], "relaxed_in": "r²SCAN+rVV10", "starting_structure": "a calculated one from the Materials Project"}, "ground_state": {"method": "r²SCAN+rVV10", "program": "our DFT code", "energy_above_hull_meV_per_atom": 0, "magnetic_order": "none"}, "notes_on_the_results": {"notes": ["The highest energy at which Cs 5p holds most of the states is −7.15 eV, and the next band begins 3.45 eV above that.", "The rest of the states lies in shells that aren't named, such as most elements' outer s, or in no orbital, as between the atoms. At the conduction-band bottom it is so large that the named shells are a poor description. Most metals' empty p shells aren't projected on, so their neighbours' counts and shares take in part of that weight.", "The remaining notes are on the crystal's structure and ground state.", "The ground state's band edges weren't searched for again with spin–orbit coupling, so its gap with that may be too wide."]}, "run_times": {"this_property": ["Our DFT code, r²SCAN+rVV10 single point with density of states (36 atoms, 3×3×3 k-mesh, 120-point k-mesh for the density of states): 5.2 min on 16 vCPUs (AMD EPYC)."]}}